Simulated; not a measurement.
{"formula": "Zn2TeSe", "space_group": "I-42d", "property": "point defect", "of": {"defect": "F on Te's site"}, "method": {"name": "DD-RSH-CAM supercell at one k-point, with the atoms held where r²SCAN+rVV10 left them after a search in PBEsol, and corrected for its size", "program": "VASP 6.6.1, with our DFT code for the band gap and the permittivities, and pydefect 0.10.1 for the correction", "known_error": "Seventeen donors' levels were 0.19 eV from measured ones on average, but the six deeper than 0.1 eV were 0.4 off and the worst 1.7."}, "notes": ["Charges from +1 to −3 were calculated, in a supercell of 48 atoms whose images lie 11.0 Å apart. There, at one mean-value k-point, away from Γ, VASP relaxed 19 defect structures with PBEsol, and then, with r²SCAN+rVV10, the best at each charge that the defect held. A relaxation stops, often at its first step in the second functional, once it is predicted to gain under 4 meV more in the first or 8 meV in the second, and that gain is counted. One that runs out of steps may have up to 50 meV left. The size correction (after Kumagai and Oba) uses a static permittivity of 10.0.", "Only the nearest neighbours are listed, so longer bonds may be left out.", "The remaining notes are on the crystal's structure and ground state.", "The gap in r²SCAN+rVV10 is typically 20 to 30% too narrow, by our tests.", "With spin–orbit coupling a gap in r²SCAN+rVV10 is usually too narrow, so it needn't be nearer the real one than the gap without."], "values": {"host_band_gap_eV": 2.8, "stable_charges": [1, -1], "transition_levels": [{"charges": "+1/-1", "above_valence_band_eV": 1.89, "below_conduction_band_eV": 0.91}]}, "structure": {"cell": {"a": 5.861, "c": 11.712}, "sites": [["Zn", "8d", 0.274, 0.25, 0.125], ["Te", "4a", 0, 0, 0], ["Se", "4b", 0, 0, 0.5]], "relaxed_in": "r²SCAN+rVV10", "starting_structure": "a calculated one from the Alexandria database"}, "ground_state": {"method": "r²SCAN+rVV10", "program": "our DFT code", "energy_above_hull_meV_per_atom": 14, "magnetic_order": "none"}, "notes_on_the_results": {"notes": ["VASP then ran DD-RSH-CAM on five of the defect's structures and on the perfect cell, with the atoms held. Those are the states that were stable in r²SCAN or might become so, and the hybrid hasn't tested any other charge. The valence-band top is the perfect cell's highest level, moved by r²SCAN's step from its k-point to the true top, and the gap of 2.8 eV is DD-RSH-CAM's by our DFT code. These values leave out spin–orbit coupling, which narrows the ground state's gap by 0.19 eV. DD-RSH-CAM's share of exact exchange falls from 100% at short range to 14% at long range, which is the inverse of the crystal's electronic permittivity, and is half way between at 0.4 Å.", "As the Fermi level rises through the gap, the defect's charge goes from +1 to −1. (+1/−1) lies 1.89 eV above the valence-band top and 0.91 eV below the conduction-band bottom. It takes more than one electron at once (negative U), and there the charge 0 lies 0.44 eV higher.", "Counting from the valence-band top, the study from r²SCAN+rVV10's energies, in HSE06's gap of 2.3 eV, has (+1/−1) at 1.45 eV. That puts (+1/−1) 0.84 eV below HSE06's conduction-band bottom.", "At a charge of +1, it has 2 Zn at 2.01 Å, where Te had 4 Zn at 2.62 Å (of which 2 Zn are now 3.57 to 3.72 Å away), and lies 0.8 Å off the site. At a charge of −1, it has 2 Zn at 1.99 to 2.02 Å, where Te had 4 Zn at 2.62 Å (of which 2 Zn are now 2.93 to 3.18 Å away), and lies 1.2 Å off the site, and one Zn atom has moved 1.3 Å off its site.", "The remaining notes are on the crystal's structure and ground state.", "An estimate puts this formula's other structure higher. It rests on a stored DFT result in our DFT code's r²SCAN, shifted by a fit to the scale of our DFT code's r²SCAN+rVV10. Only the shift depends on a structure that a learned potential relaxed."]}, "run_times": {"this_property": ["Our DFT code, r²SCAN DFPT permittivity and Born charges with their ground state (8 atoms, 75 k-points, 7×7×7 k-mesh for the density and further k-points of its own for the field's response): 4.2 min on 4 vCPUs (Intel Xeon).", "Our DFT code, RPA@r²SCAN dielectric matrix at one q-point with its ground state (8 atoms, 4 k-points, 839 empty bands, 150 eV screening cutoff): 11 s on 16 vCPUs (AMD EPYC).", "Our DFT code, DD-RSH-CAM single point (8 atoms, 75 k-points): 46 s on 16 vCPUs (AMD EPYC).", "Our DFT code, DD-RSH-CAM's screened stand-in single point with band energies (8 atoms, 75 k-points, bands at 1 k-point): 51 s on 16 vCPUs (AMD EPYC).", "Our DFT code, r²SCAN single point, 2 runs (8 atoms): 8 s (75 k-points) and 12 s (200 k-points) on 4 vCPUs (AMD EPYC).", "Our DFT code, r²SCAN single point with band energies, 3 runs (8 atoms): from 9 s (75 k-points, bands at 13 k-points) to 35 s (75 k-points, bands at 49 k-points) on 4 vCPUs, summing to 61 s.", "Our DFT code, HSE06 single point with band energies (8 atoms, 75 k-points, bands at 1 k-point): 37 s on 16 vCPUs (AMD EPYC).", "Our DFT code, r²SCAN DFPT Γ-point phonons, permittivity and Born charges with their ground state (8 atoms, 75 k-points, 7×7×7 k-mesh for the density and further k-points of its own for the field's response): 44 s on 16 vCPUs (AMD EPYC).", "pydefect, finite-size charge corrections, 25 runs: 2 to 4 s each on 4 vCPUs, summing to 60 s.", "Its runs, timed or not, include those on the perfect crystal, and the semilocal search for the defect's structures."]}}